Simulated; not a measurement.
{"material": "Cd on CdZnTe₂(110)", "family": "semiconductors under one contact", "design": {"semiconductor": "CdZnTe2", "face": "(110)", "contact": "Cd"}, "name": "Cd on CdZnTe₂(110)", "semiconductor": "CdZnTe2", "semiconductor_face": "(110)", "contact": "Cd", "contact_structure": "hcp", "contact_space_group": "P6_3/mmc", "spin": "none, so any magnetic order is left out", "terminating_element": null, "segregated_element": null, "method": "Periodic cells of alternating semiconductor and contact, each with two interfaces and its own orientation of the contact, which takes the strain. The learned potential PET-MAD chose each cell's endings and arrangement. Our DFT code then relaxed all but the semiconductor's middle in r²SCAN (PAW, 480 eV). A barrier joins r²SCAN's Fermi level to the bulk's HSE06 band edges through the electrostatic potential in that middle, with spin–orbit coupling in the valence edge. It and the interface energy are means of the cell's two interfaces. The interface energy is against the bulk semiconductor and the strained contact, whose strain energy is the learned potential's, at the chemical potentials given, which are in the middle of any range that is left free, and against the pure element for any added atoms. That with no reservoir has each cell at the potentials that favour it least, of those that the two crystals allow with the difference between the two mixed elements held as given. A relaxation has settled once its forces are under 0.12 eV/Å and the next step promises under 0.03 eV, or once they are under 0.35 eV/Å and two steps have gained under 0.03 eV.", "check_against_measurements": {"summary": "The calculated electron barriers were compared with 84 published values, for cleanly laid metals and a few silicides on 16 semiconductors, and their difference between two semiconductors under one contact was 0.42 eV off (root mean square), or 0.38 eV without two partly finished cases. Diamond, SiC, GaN and ZnO were then set aside, as their barriers had been 0.6 to 1.2 eV off in separate checks of changing the contact, and on the other eleven it was 0.30 eV off, against 0.58 eV for predicting none, with barriers that were 0.16 eV too low on average, and nearly 0.4 eV on ZnS, ZnTe and CdTe. The difference between two contacts on one III–V crystal was worse than predicting none, and so was that between two nitrides or other such compounds on Si or Ge. On Ge, counting a later comparison, six of the seven contacts that were calculated under 0.35 eV measure 0.49 to 0.60. The ordered alloys, InAs, GaSb, AlSb, AlP, BP, BAs, BeTe, CdSe, the polar faces of CdS, compound contacts on any of these but Si and Ge, hole barriers, interface energies and the effect of changing the face are unchecked.", "properties": {"electron barrier": {"bar": "missed, with an error in a change of 0.42 eV, against a bar of 0.40 and 1.50 for predicting no change, once two partly finished cases are counted", "least_change_taken_as_resolved": "0.45 eV"}}, "failed": {"a barrier's change between two contacts on one III–V crystal": "an error in a change of 0.22 eV, against a bar of 0.40 and 0.17 for predicting no change", "a barrier's change between two nitrides or other such compounds on Si or Ge": "an error in a change of 0.36 eV, against a bar of 0.40 and 0.26 for predicting no change"}}, "notes": ["every interface is clean and at 0 K; the search lets the outer 3 to 4 Å of each crystal mix, which for a reactive metal can take up most or all of the contact, as that may be only 11 Å thick", "the search is short and can miss the lowest arrangement, and the barriers have no image lowering or band bending", "the k-mesh is shifted to leave out the zone's centre, so states at a band's very edge aren't sampled; a negative barrier means that the Fermi level lies in the band, and its size is rough", "VASP supplied the band edges' small steps from the k-mesh to the true extrema, and the spin–orbit shift", "the two mixed elements' chemical potentials differ as the energies of formation of CdTe and ZnTe do, or as nearly as the contact allows", "CdZnTe₂ is an ordered crystal, which stands for the alloy with equal parts", "a parent compound's calculated gap is 0.2 to 0.4 eV too narrow, so this crystal's is probably narrower than the real alloy's"], "caution": "Some of these results are doubtful; see the notes after them.", "electron_barrier_eV": 0.67, "hole_barrier_eV": 0.81, "hse06_band_gap_eV": 1.48, "interface_energy_J_per_m2": 0.49, "interface_energy_with_no_reservoir_J_per_m2": 0.49, "values_are": "means over the cells", "cells_without_a_result": 0, "barrier_standard_error_eV": 0.07, "barrier_standard_error_is": "from the 0.14 eV by which such a contact's cells usually scatter", "chemical_potentials_against_the_elements_eV": {"Cd": 0.0, "Zn": 0.0, "Te": -1.11}, "cells": [{"contact_face": "(0001)", "contact_strains_percent": [0.4, -0.7], "area_angstrom2": 114.0, "formula": "Cd118Te52Zn24", "electron_barrier_eV": 0.67, "hole_barrier_eV": 0.81, "interface_energy_J_per_m2": 0.43, "k_mesh": [4, 2, 1], "largest_force_eV_per_angstrom": 0.04, "relaxation_settled": true, "thickest_mixed_layer_angstrom": 0.0, "contact_atoms": 90, "contact_atoms_over_3.6_angstrom_from_the_semiconductors": 64, "structure_from_the_learned_potential": {"lattice_angstrom": [[-8.936, 0.0, 0.0], [-4.468, -12.753, 0.0], [1.498, -0.995, 47.187]], "species": ["Cd", "Cd", "Cd", "Cd", "Cd", "Cd", "Cd", "Cd", "Cd", "Cd", "Cd", "Cd", "Cd", "Cd", "Cd", "Cd", "Cd", "Cd", "Cd", "Cd", "Cd", "Cd", "Cd", "Cd", "Cd", "Cd", "Cd", "Cd", "Cd", "Cd", "Cd", "Cd", "Cd", "Te", "Te", "Te", "Te", "Cd", "Te", "Te", "Te", "Zn", "Zn", "Te", "Zn", "Zn", "Cd", "Cd", "Cd", "Te", "Te", "Cd", "Te", "Te", "Zn", "Te", "Zn", "Te", "Zn", "Te", "Zn", "Te", "Te", "Cd", "Te", "Cd", "Te", "Cd", "Te", "Cd", "Zn", "Te", "Zn", "Te", "Zn", "Te", "Zn", "Te", "Te", "Cd", "Te", "Cd", "Te", "Cd", "Te", "Cd", "Zn", "Te", "Zn", "Te", "Zn", "Te", "Zn", "Te", "Te", "Cd", "Te", "Cd", "Te", "Cd", "Te", "Cd", "Zn", "Te", "Zn", "Te", "Zn", "Te", "Zn", "Te", "Te", "Cd", "Te", "Cd", "Te", "Cd", "Te", "Cd", "Zn", "Zn", "Zn", "Zn", "Te", "Te", "Te", "Te", "Cd", "Te", "Te", "Te", "Te", "Cd", "Cd", "Cd", "Cd", "Cd", "Cd", "Cd", "Cd", "Cd", "Cd", "Cd", "Cd", "Cd", "Cd", "Cd", "Cd", "Cd", "Cd", "Cd", "Cd", "Cd", "Cd", "Cd", "Cd", "Cd", "Cd", "Cd", "Cd", "Cd", "Cd", "Cd", "Cd", "Cd", "Cd", "Cd", "Cd", "Cd", "Cd", "Cd", "Cd", "Cd", "Cd", "Cd", "Cd", "Cd", "Cd", "Cd", "Cd", "Cd", "Cd", "Cd", "Cd", "Cd", "Cd", "Cd", "Cd", "Cd", "Cd", "Cd", "Cd", "Cd", "Cd", "Cd"], "cartesian_positions_angstrom": [[-6.674, -1.437, -20.555], [-11.136, -9.097, -20.476], [-3.707, -6.542, -20.442], [-3.71, -1.436, -20.475], [-0.704, -1.432, -20.437], [-2.205, -4.011, -20.388], [-8.145, -4.015, -20.294], [-12.638, -11.644, -20.267], [-6.67, -11.657, -20.264], [-9.63, -6.534, -20.326], [-5.188, -4.019, -20.255], [-6.664, -6.561, -20.254], [-8.159, -9.097, -20.154], [-9.648, -11.654, -20.238], [-5.16, -9.085, -20.035], [-2.218, -2.123, -17.812], [-11.171, -7.358, -17.742], [-5.196, -2.267, -17.667], [-8.172, -2.269, -17.673], [-11.156, -12.498, -17.466], [-9.662, -9.96, -17.436], [-6.692, -10.016, -17.412], [-3.71, -9.973, -17.39], [-8.184, -7.351, -17.231], [-5.194, -7.34, -17.199], [-9.696, -4.786, -17.165], [-6.692, -4.839, -17.097], [-3.679, -4.791, -17.149], [-5.175, -12.5, -16.751], [-8.206, -12.503, -16.765], [-2.239, -3.315, -14.778], [-6.701, -3.029, -14.698], [-11.175, -9.709, -14.674], [-8.961, -7.933, -14.379], [-4.482, -7.961, -14.359], [-4.382, -1.417, -14.362], [-9.028, -1.422, -14.363], [-6.733, -9.656, -14.368], [-6.711, -4.869, -12.466], [-2.245, -4.899, -12.396], [-11.175, -11.312, -12.328], [-4.481, -6.341, -12.249], [-8.941, -6.339, -12.251], [-6.711, -11.358, -12.177], [-4.492, -0.025, -12.124], [-8.922, -0.021, -12.129], [-6.704, -3.256, -10.124], [-2.236, -3.214, -10.11], [-11.171, -9.541, -10.106], [-4.469, -7.807, -10.034], [-8.941, -7.807, -10.038], [-6.702, -9.522, -10.021], [-4.487, -1.516, -9.97], [-8.924, -1.513, -9.972], [-8.943, -6.364, -7.797], [-11.174, -11.263, -7.852], [-4.468, -6.364, -7.796], [-6.706, -11.291, -7.818], [-4.482, 0.011, -7.789], [-6.707, -4.911, -7.834], [-8.929, 0.011, -7.79], [-2.238, -4.902, -7.836], [-8.936, -7.841, -5.585], [-11.169, -9.564, -5.585], [-4.468, -7.841, -5.585], [-6.702, -9.564, -5.585], [-4.468, -1.464, -5.585], [-6.702, -3.188, -5.585], [-8.936, -1.464, -5.585], [-2.234, -3.188, -5.585], [-8.936, -6.376, -3.351], [-11.169, -11.288, -3.351], [-4.468, -6.376, -3.351], [-6.702, -11.288, -3.351], [-4.468, 0.0, -3.351], [-6.702, -4.912, -3.351], [-8.936, 0.0, -3.351], [-2.234, -4.912, -3.351], [-8.936, -7.841, -1.117], [-11.169, -9.564, -1.117], [-4.468, -7.841, -1.117], [-6.702, -9.564, -1.117], [-4.468, -1.464, -1.117], [-6.702, -3.188, -1.117], [-8.936, -1.464, -1.117], [-2.234, -3.188, -1.117], [-8.936, -6.376, 1.117], [-11.169, -11.288, 1.117], [-4.468, -6.376, 1.117], [-6.702, -11.288, 1.117], [-4.468, 0.0, 1.117], [-6.702, -4.912, 1.117], [-8.936, 0.0, 1.117], [-2.234, -4.912, 1.117], [-8.936, -7.841, 3.351], [-11.169, -9.564, 3.351], [-4.468, -7.841, 3.351], [-6.702, -9.564, 3.351], [-4.468, -1.464, 3.351], [-6.702, -3.188, 3.351], [-8.936, -1.464, 3.351], [-2.234, -3.188, 3.351], [-8.936, -6.376, 5.585], [-11.169, -11.288, 5.585], [-4.468, -6.376, 5.585], [-6.702, -11.288, 5.585], [-4.468, 0.0, 5.585], [-6.702, -4.912, 5.585], [-8.936, 0.0, 5.585], [-2.234, -4.912, 5.585], [-8.936, -7.827, 7.812], [-11.166, -9.571, 7.85], [-4.464, -7.826, 7.813], [-6.698, -9.541, 7.791], [-4.483, -1.526, 7.752], [-6.697, -3.277, 7.889], [-8.915, -1.527, 7.752], [-2.23, -3.22, 7.854], [-13.357, -12.803, 9.922], [-8.977, -12.805, 9.925], [-8.937, -6.343, 10.014], [-4.464, -6.342, 10.015], [-6.7, -11.407, 9.932], [-2.234, -4.901, 10.137], [-11.168, -11.31, 10.108], [-6.702, -4.883, 10.236], [-6.698, -9.413, 11.828], [-9.022, -1.461, 12.149], [-4.384, -1.464, 12.151], [-9.006, -7.925, 12.157], [-4.396, -7.922, 12.159], [-11.167, -9.803, 12.527], [-6.703, -3.081, 12.524], [-2.234, -3.358, 12.54], [-5.195, -12.582, 14.559], [-8.218, -12.584, 14.566], [-9.718, -4.908, 14.865], [-3.696, -4.91, 14.876], [-6.71, -4.96, 14.843], [-8.186, -7.484, 15.028], [-5.222, -7.484, 15.032], [-9.674, -10.07, 15.236], [-3.732, -10.069, 15.225], [-6.704, -10.093, 15.274], [-11.173, -12.61, 15.296], [-8.197, -2.395, 15.468], [-5.218, -2.401, 15.471], [-2.24, -2.237, 15.537], [-11.17, -7.454, 15.525], [-5.199, -5.854, 17.859], [-8.177, -5.853, 17.868], [-5.204, -10.967, 17.971], [-8.171, -10.966, 17.985], [-9.667, -3.32, 18.071], [-3.71, -3.319, 18.087], [-11.157, -10.945, 18.112], [-9.642, -8.395, 18.128], [-3.737, -8.399, 18.136], [-5.19, -0.731, 18.232], [-6.692, -8.388, 18.262], [-8.187, -0.734, 18.238], [-2.221, -0.717, 18.323], [-6.689, -3.334, 18.24], [-2.222, -5.84, 18.251], [-5.194, -12.62, 21.099], [-8.171, -12.621, 21.112], [-2.214, -2.445, 21.046], [-11.155, -12.626, 21.116], [-5.191, -2.441, 21.019], [-3.714, -4.99, 20.998], [-8.174, -2.437, 21.03], [-6.682, -5.009, 21.033], [-5.188, -7.537, 21.016], [-9.646, -4.991, 20.986], [-8.175, -7.533, 21.034], [-6.683, -10.088, 21.085], [-11.156, -7.54, 21.08], [-9.658, -10.097, 20.938], [-3.71, -10.092, 20.957], [-5.174, -10.949, 24.049], [-8.148, -10.96, 24.035], [-2.201, -0.748, 23.96], [-11.152, -10.953, 24.039], [-5.181, -0.746, 23.876], [-3.69, -3.326, 23.892], [-8.161, -0.753, 23.949], [-6.673, -3.326, 23.904], [-5.178, -5.876, 23.938], [-9.646, -3.318, 23.869], [-8.158, -5.873, 23.99], [-6.67, -8.417, 23.996], [-2.204, -5.866, 23.952], [-9.646, -8.422, 23.804], [-3.698, -8.424, 23.932]]}, "structure_relaxed_in_r2scan": {"lattice_angstrom": [[-8.936, 0.0, 0.0], [-4.468, -12.753, 0.0], [1.439, -1.103, 47.034]], "species": ["Cd", "Cd", "Cd", "Cd", "Cd", "Cd", "Cd", "Cd", "Cd", "Cd", "Cd", "Cd", "Cd", "Cd", "Cd", "Cd", "Cd", "Cd", "Cd", "Cd", "Cd", "Cd", "Cd", "Cd", "Cd", "Cd", "Cd", "Cd", "Cd", "Cd", "Cd", "Cd", "Cd", "Te", "Te", "Te", "Te", "Cd", "Te", "Te", "Te", "Zn", "Zn", "Te", "Zn", "Zn", "Cd", "Cd", "Cd", "Te", "Te", "Cd", "Te", "Te", "Zn", "Te", "Zn", "Te", "Zn", "Te", "Zn", "Te", "Te", "Cd", "Te", "Cd", "Te", "Cd", "Te", "Cd", "Zn", "Te", "Zn", "Te", "Zn", "Te", "Zn", "Te", "Te", "Cd", "Te", "Cd", "Te", "Cd", "Te", "Cd", "Zn", "Te", "Zn", "Te", "Zn", "Te", "Zn", "Te", "Te", "Cd", "Te", "Cd", "Te", "Cd", "Te", "Cd", "Zn", "Te", "Zn", "Te", "Zn", "Te", "Zn", "Te", "Te", "Cd", "Te", "Cd", "Te", "Cd", "Te", "Cd", "Zn", "Zn", "Zn", "Zn", "Te", "Te", "Te", "Te", "Cd", "Te", "Te", "Te", "Te", "Cd", "Cd", "Cd", "Cd", "Cd", "Cd", "Cd", "Cd", "Cd", "Cd", "Cd", "Cd", "Cd", "Cd", "Cd", "Cd", "Cd", "Cd", "Cd", "Cd", "Cd", "Cd", "Cd", "Cd", "Cd", "Cd", "Cd", "Cd", "Cd", "Cd", "Cd", "Cd", "Cd", "Cd", "Cd", "Cd", "Cd", "Cd", "Cd", "Cd", "Cd", "Cd", "Cd", "Cd", "Cd", "Cd", "Cd", "Cd", "Cd", "Cd", "Cd", "Cd", "Cd", "Cd", "Cd", "Cd", "Cd", "Cd", "Cd", "Cd", "Cd", "Cd", "Cd"], "cartesian_positions_angstrom": [[-6.661, -1.428, -20.512], [-11.126, -9.086, -20.367], [-3.7, -6.536, -20.358], [-3.687, -1.418, -20.435], [-0.692, -1.414, -20.448], [-2.186, -4.001, -20.307], [-8.136, -3.996, -20.263], [-12.644, -11.632, -20.191], [-6.654, -11.615, -20.336], [-9.614, -6.524, -20.27], [-5.176, -4.003, -20.259], [-6.654, -6.541, -20.282], [-8.142, -9.073, -20.105], [-9.614, -11.636, -20.192], [-5.165, -9.06, -19.976], [-2.208, -2.118, -17.807], [-11.172, -7.364, -17.699], [-5.195, -2.254, -17.692], [-8.183, -2.239, -17.703], [-11.156, -12.495, -17.585], [-9.651, -9.967, -17.459], [-6.691, -9.997, -17.356], [-3.718, -9.978, -17.413], [-8.19, -7.336, -17.232], [-5.198, -7.327, -17.184], [-9.688, -4.783, -17.331], [-6.697, -4.814, -17.214], [-3.699, -4.788, -17.343], [-5.16, -12.509, -16.798], [-8.212, -12.513, -16.828], [-2.258, -3.374, -14.864], [-6.739, -3.031, -14.751], [-11.182, -9.716, -14.734], [-8.97, -7.937, -14.367], [-4.471, -7.952, -14.343], [-4.39, -1.454, -14.393], [-9.072, -1.448, -14.372], [-6.728, -9.574, -14.197], [-6.719, -4.865, -12.48], [-2.248, -4.906, -12.42], [-11.185, -11.324, -12.361], [-4.492, -6.34, -12.234], [-8.942, -6.35, -12.241], [-6.722, -11.414, -12.148], [-4.527, -0.073, -12.15], [-8.913, -0.064, -12.137], [-6.713, -3.268, -10.14], [-2.243, -3.214, -10.146], [-11.177, -9.549, -10.146], [-4.473, -7.815, -10.025], [-8.946, -7.814, -10.027], [-6.71, -9.528, -10.034], [-4.497, -1.528, -9.966], [-8.926, -1.526, -9.959], [-8.948, -6.359, -7.794], [-11.173, -11.253, -7.864], [-4.464, -6.36, -7.794], [-6.706, -11.286, -7.819], [-4.485, 0.015, -7.793], [-6.706, -4.913, -7.837], [-8.927, 0.018, -7.79], [-2.238, -4.892, -7.849], [-8.936, -7.841, -5.585], [-11.169, -9.564, -5.585], [-4.468, -7.841, -5.585], [-6.702, -9.564, -5.585], [-4.468, -1.464, -5.585], [-6.702, -3.188, -5.585], [-8.936, -1.464, -5.585], [-2.234, -3.188, -5.585], [-8.936, -6.376, -3.351], [-11.169, -11.288, -3.351], [-4.468, -6.376, -3.351], [-6.702, -11.288, -3.351], [-4.468, 0.0, -3.351], [-6.702, -4.912, -3.351], [-8.936, 0.0, -3.351], [-2.234, -4.912, -3.351], [-8.936, -7.841, -1.117], [-11.169, -9.564, -1.117], [-4.468, -7.841, -1.117], [-6.702, -9.564, -1.117], [-4.468, -1.464, -1.117], [-6.702, -3.188, -1.117], [-8.936, -1.464, -1.117], [-2.234, -3.188, -1.117], [-8.936, -6.376, 1.117], [-11.169, -11.288, 1.117], [-4.468, -6.376, 1.117], [-6.702, -11.288, 1.117], [-4.468, 0.0, 1.117], [-6.702, -4.912, 1.117], [-8.936, 0.0, 1.117], [-2.234, -4.912, 1.117], [-8.936, -7.841, 3.351], [-11.169, -9.564, 3.351], [-4.468, -7.841, 3.351], [-6.702, -9.564, 3.351], [-4.468, -1.464, 3.351], [-6.702, -3.188, 3.351], [-8.936, -1.464, 3.351], [-2.234, -3.188, 3.351], [-8.936, -6.376, 5.585], [-11.169, -11.288, 5.585], [-4.468, -6.376, 5.585], [-6.702, -11.288, 5.585], [-4.468, 0.0, 5.585], [-6.702, -4.912, 5.585], [-8.936, 0.0, 5.585], [-2.234, -4.912, 5.585], [-8.935, -7.834, 7.8], [-11.165, -9.585, 7.874], [-4.46, -7.833, 7.804], [-6.698, -9.551, 7.806], [-4.485, -1.519, 7.762], [-6.696, -3.273, 7.898], [-8.91, -1.522, 7.755], [-2.231, -3.214, 7.868], [-13.328, -12.818, 9.95], [-8.984, -12.82, 9.964], [-8.926, -6.332, 9.998], [-4.459, -6.33, 10.003], [-6.689, -11.422, 9.944], [-2.222, -4.882, 10.154], [-11.156, -11.298, 10.145], [-6.693, -4.86, 10.244], [-6.681, -9.356, 11.742], [-8.993, -1.427, 12.193], [-4.36, -1.449, 12.204], [-8.974, -7.887, 12.142], [-4.395, -7.878, 12.151], [-11.156, -9.716, 12.553], [-6.687, -3.066, 12.564], [-2.192, -3.349, 12.594], [-5.171, -12.634, 14.73], [-8.21, -12.623, 14.712], [-9.692, -4.913, 14.982], [-3.691, -4.91, 15.06], [-6.69, -4.942, 14.946], [-8.172, -7.482, 15.044], [-5.204, -7.488, 15.059], [-9.654, -10.083, 15.24], [-3.722, -10.084, 15.26], [-6.686, -10.09, 15.223], [-11.163, -12.634, 15.569], [-8.189, -2.393, 15.531], [-5.195, -2.396, 15.522], [-2.219, -2.284, 15.555], [-11.154, -7.476, 15.503], [-5.221, -5.826, 17.949], [-8.194, -5.826, 17.873], [-5.226, -10.945, 18.043], [-8.173, -10.94, 18.035], [-9.682, -3.304, 18.081], [-3.716, -3.301, 18.08], [-11.165, -10.909, 18.124], [-9.646, -8.384, 18.044], [-3.759, -8.382, 18.042], [-5.193, -0.706, 18.305], [-6.709, -8.375, 18.211], [-8.212, -0.712, 18.321], [-2.233, -0.704, 18.355], [-6.708, -3.306, 18.212], [-2.233, -5.833, 18.212], [-5.199, -12.638, 21.116], [-8.187, -12.632, 21.176], [-2.222, -2.466, 21.038], [-11.158, -12.641, 21.151], [-5.198, -2.468, 20.961], [-3.719, -5.01, 20.976], [-8.184, -2.465, 20.997], [-6.693, -5.026, 21.028], [-5.198, -7.555, 20.947], [-9.658, -5.014, 20.948], [-8.178, -7.548, 21.004], [-6.694, -10.102, 21.124], [-11.16, -7.549, 21.06], [-9.664, -10.104, 20.878], [-3.717, -10.102, 20.866], [-5.201, -10.952, 23.935], [-8.179, -10.964, 24.035], [-2.232, -0.755, 23.881], [-11.182, -10.96, 23.97], [-5.212, -0.757, 23.853], [-3.72, -3.344, 23.811], [-8.185, -0.759, 23.862], [-6.702, -3.334, 23.799], [-5.213, -5.891, 23.836], [-9.677, -3.339, 23.796], [-8.192, -5.889, 23.955], [-6.7, -8.426, 23.895], [-2.233, -5.882, 23.912], [-9.671, -8.439, 23.702], [-3.725, -8.438, 23.767]]}}, {"contact_face": "(0001)", "contact_strains_percent": [3.9, -1.8], "area_angstrom2": 85.5, "formula": "Cd87Te39Zn18", "electron_barrier_eV": 0.7, "hole_barrier_eV": 0.77, "interface_energy_J_per_m2": 0.48, "k_mesh": [4, 2, 1], "largest_force_eV_per_angstrom": 0.072, "relaxation_settled": true, "thickest_mixed_layer_angstrom": 0.0, "contact_atoms": 66, "contact_atoms_over_3.6_angstrom_from_the_semiconductors": 44, "structure_from_the_learned_potential": {"lattice_angstrom": [[4.468, 6.376, 0.0], [-8.936, 6.376, 0.0], [-3.767, -1.573, 46.613]], "species": ["Cd", "Cd", "Cd", "Cd", "Cd", "Cd", "Cd", "Cd", "Cd", "Cd", "Cd", "Cd", "Cd", "Cd", "Cd", "Cd", "Cd", "Cd", "Cd", "Cd", "Cd", "Cd", "Cd", "Cd", "Cd", "Te", "Te", "Te", "Te", "Te", "Te", "Zn", "Zn", "Zn", "Cd", "Cd", "Cd", "Te", "Te", "Te", "Zn", "Te", "Zn", "Te", "Zn", "Te", "Te", "Cd", "Te", "Cd", "Te", "Cd", "Zn", "Te", "Zn", "Te", "Zn", "Te", "Te", "Cd", "Te", "Cd", "Te", "Cd", "Zn", "Te", "Zn", "Te", "Zn", "Te", "Te", "Cd", "Te", "Cd", "Te", "Cd", "Zn", "Te", "Zn", "Te", "Zn", "Te", "Te", "Cd", "Te", "Cd", "Te", "Cd", "Zn", "Zn", "Zn", "Te", "Te", "Te", "Te", "Te", "Te", "Cd", "Cd", "Cd", "Cd", "Cd", "Cd", "Cd", "Cd", "Cd", "Cd", "Cd", "Cd", "Cd", "Cd", "Cd", "Cd", "Cd", "Cd", "Cd", "Cd", "Cd", "Cd", "Cd", "Cd", "Cd", "Cd", "Cd", "Cd", "Cd", "Cd", "Cd", "Cd", "Cd", "Cd", "Cd", "Cd", "Cd", "Cd", "Cd", "Cd", "Cd", "Cd", "Cd", "Cd", "Cd", "Cd", "Cd"], "cartesian_positions_angstrom": [[-6.404, 8.809, -20.265], [-2.717, 1.865, -20.216], [-3.165, 4.776, -20.23], [2.149, 5.379, -20.254], [-1.133, 9.396, -20.195], [-3.982, 10.576, -20.175], [-0.31, 3.614, -20.17], [-5.978, 5.951, -20.216], [-3.544, 7.647, -20.129], [-0.68, 6.538, -20.068], [0.117, 0.714, -19.912], [1.503, 3.859, -17.641], [-2.16, 10.837, -17.57], [-3.81, 3.15, -17.519], [-1.452, 5.008, -17.493], [-4.593, 9.015, -17.46], [-0.95, 2.094, -17.239], [3.885, 5.598, -17.146], [-1.768, 7.871, -17.095], [-7.041, 7.319, -16.979], [-4.222, 6.174, -16.883], [1.066, 6.697, -16.716], [-6.755, 9.38, -14.708], [-2.211, 3.154, -14.678], [-2.282, 9.494, -14.646], [0.059, 4.938, -14.406], [-4.541, 11.17, -14.334], [-4.474, 4.833, -14.299], [2.253, 7.865, -12.357], [-6.727, 7.793, -12.351], [-2.23, 7.829, -12.342], [0.022, 6.398, -12.202], [-4.493, 12.728, -12.193], [-4.462, 6.387, -12.162], [-6.711, 9.539, -10.11], [-2.231, 9.556, -10.09], [-2.221, 3.194, -10.088], [0.011, 4.918, -10.016], [-4.479, 11.265, -10.0], [-4.467, 4.905, -9.986], [-4.47, 6.392, -7.784], [-2.234, 7.848, -7.836], [-8.939, 6.381, -7.795], [-6.709, 7.847, -7.841], [0.003, 6.387, -7.794], [2.236, 7.851, -7.84], [-4.468, 4.912, -5.585], [-2.234, 9.564, -5.585], [-4.468, 11.288, -5.585], [2.234, 3.188, -5.585], [0.0, 4.912, -5.585], [-2.234, 3.188, -5.585], [-4.468, 6.376, -3.351], [-2.234, 7.841, -3.351], [-8.936, 6.376, -3.351], [-6.702, 7.841, -3.351], [0.0, 6.376, -3.351], [2.234, 7.841, -3.351], [-4.468, 4.912, -1.117], [-2.234, 9.564, -1.117], [-4.468, 11.288, -1.117], [2.234, 3.188, -1.117], [0.0, 4.912, -1.117], [-2.234, 3.188, -1.117], [-4.468, 6.376, 1.117], [-2.234, 7.841, 1.117], [-8.936, 6.376, 1.117], [-6.702, 7.841, 1.117], [0.0, 6.376, 1.117], [2.234, 7.841, 1.117], [-4.468, 4.912, 3.351], [-2.234, 9.564, 3.351], [-4.468, 11.288, 3.351], [2.234, 3.188, 3.351], [0.0, 4.912, 3.351], [-2.234, 3.188, 3.351], [-4.468, 6.376, 5.585], [-2.234, 7.841, 5.585], [-8.936, 6.376, 5.585], [-6.702, 7.841, 5.585], [0.0, 6.376, 5.585], [2.234, 7.841, 5.585], [-4.461, 4.897, 7.779], [-2.223, 9.544, 7.844], [-4.473, 11.252, 7.758], [2.226, 3.154, 7.853], [-0.014, 4.875, 7.776], [-2.244, 3.144, 7.864], [-0.008, -0.011, 9.932], [-4.443, 6.389, 9.957], [-0.034, 6.341, 9.974], [-6.707, 7.8, 10.102], [2.204, 7.779, 10.111], [-2.221, 7.856, 10.124], [-4.508, 11.179, 12.066], [-0.072, 4.791, 12.124], [-4.401, 4.882, 12.129], [2.172, 3.074, 12.413], [-2.236, 9.538, 12.44], [-2.267, 2.962, 12.487], [-3.65, 6.571, 14.48], [1.662, 7.177, 14.743], [-4.464, 12.397, 14.725], [-6.475, 7.71, 14.805], [-1.189, 8.324, 14.963], [-0.836, 5.463, 14.959], [-0.358, 2.508, 15.152], [-4.047, 9.377, 15.279], [-6.135, 4.863, 15.304], [2.082, 4.311, 15.34], [-3.221, 3.706, 15.384], [-0.142, 6.936, 17.706], [0.653, 1.104, 17.843], [0.222, 4.03, 17.878], [-5.417, 6.372, 17.913], [-2.979, 8.076, 17.969], [-3.441, 10.987, 17.971], [-0.568, 9.82, 17.95], [-5.87, 9.224, 17.979], [2.683, 5.786, 18.016], [-2.587, 5.215, 18.014], [-2.188, 2.274, 18.031], [-6.471, 7.72, 20.786], [2.062, 4.244, 20.779], [-0.759, 5.414, 20.729], [-3.62, 6.572, 20.828], [-4.429, 12.369, 20.814], [1.646, 7.146, 20.801], [-1.175, 8.3, 20.761], [-4.027, 9.465, 20.77], [-0.366, 2.51, 20.758], [-3.212, 3.672, 20.802], [-6.047, 4.828, 20.752], [-5.476, 6.327, 23.639], [-5.872, 9.23, 23.581], [0.225, 4.024, 23.618], [-2.626, 5.177, 23.592], [-3.43, 10.975, 23.57], [2.638, 5.749, 23.61], [-0.188, 6.909, 23.66], [-3.034, 8.074, 23.598], [0.622, 1.12, 23.631], [-2.219, 2.276, 23.572], [-0.588, 9.813, 23.606]]}, "structure_relaxed_in_r2scan": {"lattice_angstrom": [[4.468, 6.376, 0.0], [-8.936, 6.376, 0.0], [-5.037, -1.641, 46.989]], "species": ["Cd", "Cd", "Cd", "Cd", "Cd", "Cd", "Cd", "Cd", "Cd", "Cd", "Cd", "Cd", "Cd", "Cd", "Cd", "Cd", "Cd", "Cd", "Cd", "Cd", "Cd", "Cd", "Cd", "Cd", "Cd", "Te", "Te", "Te", "Te", "Te", "Te", "Zn", "Zn", "Zn", "Cd", "Cd", "Cd", "Te", "Te", "Te", "Zn", "Te", "Zn", "Te", "Zn", "Te", "Te", "Cd", "Te", "Cd", "Te", "Cd", "Zn", "Te", "Zn", "Te", "Zn", "Te", "Te", "Cd", "Te", "Cd", "Te", "Cd", "Zn", "Te", "Zn", "Te", "Zn", "Te", "Te", "Cd", "Te", "Cd", "Te", "Cd", "Zn", "Te", "Zn", "Te", "Zn", "Te", "Te", "Cd", "Te", "Cd", "Te", "Cd", "Zn", "Zn", "Zn", "Te", "Te", "Te", "Te", "Te", "Te", "Cd", "Cd", "Cd", "Cd", "Cd", "Cd", "Cd", "Cd", "Cd", "Cd", "Cd", "Cd", "Cd", "Cd", "Cd", "Cd", "Cd", "Cd", "Cd", "Cd", "Cd", "Cd", "Cd", "Cd", "Cd", "Cd", "Cd", "Cd", "Cd", "Cd", "Cd", "Cd", "Cd", "Cd", "Cd", "Cd", "Cd", "Cd", "Cd", "Cd", "Cd", "Cd", "Cd", "Cd", "Cd", "Cd", "Cd"], "cartesian_positions_angstrom": [[-6.499, 8.841, -20.269], [-2.832, 1.894, -20.227], [-3.258, 4.806, -20.366], [2.047, 5.392, -20.407], [-1.219, 9.426, -20.22], [-4.073, 10.603, -20.251], [-0.401, 3.64, -20.21], [-6.097, 5.963, -20.344], [-3.661, 7.68, -20.118], [-0.803, 6.544, -20.179], [0.004, 0.729, -19.965], [1.451, 3.906, -17.625], [-2.219, 10.866, -17.546], [-3.878, 3.203, -17.528], [-1.45, 5.006, -17.478], [-4.624, 9.037, -17.445], [-0.993, 2.083, -17.272], [3.879, 5.599, -17.112], [-1.818, 7.876, -17.1], [-7.076, 7.354, -16.987], [-4.249, 6.151, -16.968], [1.005, 6.716, -16.768], [-6.743, 9.346, -14.715], [-2.198, 3.129, -14.703], [-2.243, 9.485, -14.653], [0.076, 4.926, -14.404], [-4.527, 11.144, -14.31], [-4.444, 4.849, -14.324], [2.258, 7.855, -12.359], [-6.721, 7.773, -12.339], [-2.218, 7.822, -12.336], [0.029, 6.38, -12.195], [-4.496, 12.708, -12.181], [-4.45, 6.368, -12.164], [-6.707, 9.529, -10.118], [-2.228, 9.551, -10.101], [-2.216, 3.187, -10.104], [0.019, 4.906, -10.004], [-4.475, 11.253, -9.983], [-4.46, 4.894, -9.979], [-4.467, 6.393, -7.786], [-2.23, 7.852, -7.832], [-8.938, 6.384, -7.793], [-6.705, 7.849, -7.834], [0.007, 6.39, -7.794], [2.239, 7.858, -7.838], [-4.468, 4.912, -5.585], [-2.234, 9.564, -5.585], [-4.468, 11.288, -5.585], [2.234, 3.188, -5.585], [0.0, 4.912, -5.585], [-2.234, 3.188, -5.585], [-4.468, 6.376, -3.351], [-2.234, 7.841, -3.351], [-8.936, 6.376, -3.351], [-6.702, 7.841, -3.351], [0.0, 6.376, -3.351], [2.234, 7.841, -3.351], [-4.468, 4.912, -1.117], [-2.234, 9.564, -1.117], [-4.468, 11.288, -1.117], [2.234, 3.188, -1.117], [0.0, 4.912, -1.117], [-2.234, 3.188, -1.117], [-4.468, 6.376, 1.117], [-2.234, 7.841, 1.117], [-8.936, 6.376, 1.117], [-6.702, 7.841, 1.117], [0.0, 6.376, 1.117], [2.234, 7.841, 1.117], [-4.468, 4.912, 3.351], [-2.234, 9.564, 3.351], [-4.468, 11.288, 3.351], [2.234, 3.188, 3.351], [0.0, 4.912, 3.351], [-2.234, 3.188, 3.351], [-4.468, 6.376, 5.585], [-2.234, 7.841, 5.585], [-8.936, 6.376, 5.585], [-6.702, 7.841, 5.585], [0.0, 6.376, 5.585], [2.234, 7.841, 5.585], [-4.453, 4.885, 7.765], [-2.219, 9.539, 7.849], [-4.468, 11.242, 7.747], [2.229, 3.15, 7.858], [-0.012, 4.862, 7.757], [-2.241, 3.134, 7.872], [-0.001, -0.021, 9.915], [-4.438, 6.377, 9.938], [-0.044, 6.327, 9.945], [-6.7, 7.796, 10.095], [2.206, 7.763, 10.104], [-2.217, 7.853, 10.117], [-4.481, 11.18, 12.041], [-0.07, 4.768, 12.077], [-4.392, 4.894, 12.112], [2.195, 3.076, 12.41], [-2.206, 9.524, 12.452], [-2.271, 2.952, 12.486], [-3.651, 6.563, 14.537], [1.67, 7.193, 14.719], [-4.433, 12.384, 14.711], [-6.459, 7.721, 14.802], [-1.171, 8.316, 14.97], [-0.793, 5.461, 14.898], [-0.339, 2.501, 15.135], [-4.052, 9.404, 15.255], [-6.109, 4.862, 15.242], [2.079, 4.328, 15.283], [-3.215, 3.732, 15.355], [-0.14, 6.953, 17.734], [0.653, 1.133, 17.83], [0.233, 4.055, 17.855], [-5.419, 6.379, 17.94], [-2.989, 8.102, 17.959], [-3.428, 11.014, 17.972], [-0.561, 9.844, 17.92], [-5.854, 9.25, 17.962], [2.692, 5.797, 18.058], [-2.575, 5.236, 18.068], [-2.179, 2.298, 17.999], [-6.408, 7.707, 20.842], [2.12, 4.23, 20.853], [-0.7, 5.392, 20.829], [-3.566, 6.558, 20.906], [-4.37, 12.355, 20.897], [1.712, 7.137, 20.859], [-1.124, 8.273, 20.819], [-3.966, 9.456, 20.794], [-0.3, 2.491, 20.782], [-3.166, 3.647, 20.822], [-5.99, 4.814, 20.825], [-5.447, 6.342, 23.882], [-5.85, 9.236, 23.687], [0.235, 4.035, 23.685], [-2.598, 5.19, 23.795], [-3.414, 10.987, 23.744], [2.678, 5.772, 23.829], [-0.174, 6.922, 23.943], [-2.999, 8.085, 23.786], [0.644, 1.136, 23.862], [-2.187, 2.278, 23.728], [-0.572, 9.822, 23.629]]}}, {"contact_face": "(0001)", "contact_strains_percent": [4.6, -2.5], "area_angstrom2": 85.5, "formula": "Cd87Te39Zn18", "electron_barrier_eV": 0.66, "hole_barrier_eV": 0.82, "interface_energy_J_per_m2": 0.52, "k_mesh": [4, 2, 1], "largest_force_eV_per_angstrom": 0.018, "relaxation_settled": true, "thickest_mixed_layer_angstrom": 0.0, "contact_atoms": 66, "contact_atoms_over_3.6_angstrom_from_the_semiconductors": 44, "structure_from_the_learned_potential": {"lattice_angstrom": [[4.468, 6.376, 0.0], [-8.936, 6.376, 0.0], [2.83, 0.522, 46.761]], "species": ["Cd", "Cd", "Cd", "Cd", "Cd", "Cd", "Cd", "Cd", "Cd", "Cd", "Cd", "Cd", "Cd", "Cd", "Cd", "Cd", "Cd", "Cd", "Cd", "Cd", "Cd", "Cd", "Cd", "Cd", "Te", "Te", "Cd", "Te", "Te", "Te", "Te", "Zn", "Zn", "Zn", "Cd", "Cd", "Cd", "Te", "Te", "Te", "Zn", "Te", "Zn", "Te", "Zn", "Te", "Te", "Cd", "Te", "Cd", "Te", "Cd", "Zn", "Te", "Zn", "Te", "Zn", "Te", "Te", "Cd", "Te", "Cd", "Te", "Cd", "Zn", "Te", "Zn", "Te", "Zn", "Te", "Te", "Cd", "Te", "Cd", "Te", "Cd", "Zn", "Te", "Zn", "Te", "Zn", "Te", "Te", "Cd", "Te", "Cd", "Te", "Cd", "Zn", "Zn", "Zn", "Te", "Te", "Te", "Te", "Cd", "Te", "Te", "Cd", "Cd", "Cd", "Cd", "Cd", "Cd", "Cd", "Cd", "Cd", "Cd", "Cd", "Cd", "Cd", "Cd", "Cd", "Cd", "Cd", "Cd", "Cd", "Cd", "Cd", "Cd", "Cd", "Cd", "Cd", "Cd", "Cd", "Cd", "Cd", "Cd", "Cd", "Cd", "Cd", "Cd", "Cd", "Cd", "Cd", "Cd", "Cd", "Cd", "Cd", "Cd", "Cd", "Cd", "Cd", "Cd"], "cartesian_positions_angstrom": [[-2.155, 2.815, -20.35], [0.704, 3.397, -20.284], [-1.337, 5.745, -20.331], [-2.559, 10.971, -20.286], [-5.381, 10.381, -20.233], [-6.221, 7.483, -20.202], [-3.38, 8.064, -20.225], [-0.548, 8.619, -20.204], [1.491, 6.354, -20.243], [-4.187, 5.161, -20.198], [-0.131, 0.541, -19.991], [1.916, 4.542, -17.657], [-0.932, 3.855, -17.66], [-3.758, 3.126, -17.53], [-2.138, 9.053, -17.42], [-2.897, 6.173, -17.454], [-5.759, 5.613, -17.335], [-4.979, 8.53, -17.3], [-4.137, 11.481, -17.323], [1.126, 1.589, -17.078], [2.733, 7.333, -16.971], [-0.133, 6.701, -16.707], [-2.247, 3.146, -14.741], [-6.714, 9.44, -14.713], [-4.457, 4.979, -14.481], [0.003, 4.887, -14.348], [-2.21, 9.632, -14.347], [-4.519, 11.219, -14.345], [2.215, 7.872, -12.394], [-6.727, 7.83, -12.357], [-2.231, 7.784, -12.258], [-4.5, 6.364, -12.22], [-0.031, 0.028, -12.21], [0.028, 6.364, -12.163], [-2.233, 3.181, -10.108], [-6.694, 9.54, -10.093], [-2.253, 9.566, -10.048], [-4.485, 11.292, -10.017], [-4.477, 4.896, -10.022], [0.01, 4.891, -9.984], [-4.476, 6.377, -7.8], [-2.242, 7.838, -7.819], [-8.945, 6.386, -7.795], [-6.706, 7.843, -7.833], [0.003, 6.389, -7.786], [2.229, 7.858, -7.844], [-4.468, 4.912, -5.585], [-2.234, 9.564, -5.585], [-4.468, 11.288, -5.585], [2.234, 3.188, -5.585], [0.0, 4.912, -5.585], [-2.234, 3.188, -5.585], [-4.468, 6.376, -3.351], [-2.234, 7.841, -3.351], [-8.936, 6.376, -3.351], [-6.702, 7.841, -3.351], [0.0, 6.376, -3.351], [2.234, 7.841, -3.351], [-4.468, 4.912, -1.117], [-2.234, 9.564, -1.117], [-4.468, 11.288, -1.117], [2.234, 3.188, -1.117], [0.0, 4.912, -1.117], [-2.234, 3.188, -1.117], [-4.468, 6.376, 1.117], [-2.234, 7.841, 1.117], [-8.936, 6.376, 1.117], [-6.702, 7.841, 1.117], [0.0, 6.376, 1.117], [2.234, 7.841, 1.117], [-4.468, 4.912, 3.351], [-2.234, 9.564, 3.351], [-4.468, 11.288, 3.351], [2.234, 3.188, 3.351], [0.0, 4.912, 3.351], [-2.234, 3.188, 3.351], [-4.468, 6.376, 5.585], [-2.234, 7.841, 5.585], [-8.936, 6.376, 5.585], [-6.702, 7.841, 5.585], [0.0, 6.376, 5.585], [2.234, 7.841, 5.585], [-4.48, 4.904, 7.788], [-2.218, 9.523, 7.858], [-4.452, 11.245, 7.76], [2.239, 3.153, 7.863], [0.002, 4.886, 7.785], [-2.244, 3.183, 7.823], [-8.892, 6.348, 9.936], [-0.025, 6.361, 9.979], [-4.49, 6.383, 9.988], [2.254, 7.763, 10.017], [-2.257, 7.818, 10.124], [-6.706, 7.856, 10.164], [-4.485, 4.774, 12.089], [-2.168, 3.182, 12.151], [-4.449, 11.254, 12.134], [0.015, 4.962, 12.223], [-2.236, 9.42, 12.493], [2.224, 3.143, 12.508], [-0.167, 0.381, 14.442], [-6.244, 7.38, 14.806], [-3.386, 8.024, 14.907], [-4.205, 5.182, 15.032], [-1.338, 5.632, 15.029], [-0.546, 8.549, 15.032], [-2.174, 2.684, 15.136], [1.526, 6.188, 15.196], [0.668, 3.173, 15.288], [-5.43, 10.286, 15.395], [-2.579, 10.96, 15.475], [-2.975, 6.11, 17.862], [-3.801, 3.22, 17.853], [-7.833, 7.807, 17.932], [-0.133, 6.691, 17.916], [-4.999, 8.392, 17.95], [-0.958, 3.786, 17.927], [2.722, 7.274, 18.02], [-4.218, 11.336, 18.081], [-2.164, 8.978, 18.046], [1.875, 4.369, 18.112], [-5.809, 5.527, 18.132], [-0.143, 0.449, 20.842], [-5.425, 10.286, 20.873], [-6.24, 7.402, 20.861], [-2.176, 2.783, 20.797], [1.475, 6.262, 20.862], [0.657, 3.344, 20.82], [-4.201, 5.072, 20.84], [-0.543, 8.556, 20.778], [-1.364, 5.669, 20.803], [-2.583, 10.86, 20.918], [-3.396, 7.963, 20.835], [1.099, 1.479, 23.678], [-4.2, 11.339, 23.696], [-5.0, 8.434, 23.722], [-0.953, 3.822, 23.698], [2.717, 7.301, 23.649], [1.894, 4.389, 23.644], [-2.978, 6.132, 23.667], [-3.784, 3.228, 23.642], [-0.141, 6.719, 23.658], [-5.825, 5.556, 23.716], [-2.154, 9.024, 23.704]]}, "structure_relaxed_in_r2scan": {"lattice_angstrom": [[4.468, 6.376, 0.0], [-8.936, 6.376, 0.0], [2.855, 0.657, 47.067]], "species": ["Cd", "Cd", "Cd", "Cd", "Cd", "Cd", "Cd", "Cd", "Cd", "Cd", "Cd", "Cd", "Cd", "Cd", "Cd", "Cd", "Cd", "Cd", "Cd", "Cd", "Cd", "Cd", "Cd", "Cd", "Te", "Te", "Cd", "Te", "Te", "Te", "Te", "Zn", "Zn", "Zn", "Cd", "Cd", "Cd", "Te", "Te", "Te", "Zn", "Te", "Zn", "Te", "Zn", "Te", "Te", "Cd", "Te", "Cd", "Te", "Cd", "Zn", "Te", "Zn", "Te", "Zn", "Te", "Te", "Cd", "Te", "Cd", "Te", "Cd", "Zn", "Te", "Zn", "Te", "Zn", "Te", "Te", "Cd", "Te", "Cd", "Te", "Cd", "Zn", "Te", "Zn", "Te", "Zn", "Te", "Te", "Cd", "Te", "Cd", "Te", "Cd", "Zn", "Zn", "Zn", "Te", "Te", "Te", "Te", "Cd", "Te", "Te", "Cd", "Cd", "Cd", "Cd", "Cd", "Cd", "Cd", "Cd", "Cd", "Cd", "Cd", "Cd", "Cd", "Cd", "Cd", "Cd", "Cd", "Cd", "Cd", "Cd", "Cd", "Cd", "Cd", "Cd", "Cd", "Cd", "Cd", "Cd", "Cd", "Cd", "Cd", "Cd", "Cd", "Cd", "Cd", "Cd", "Cd", "Cd", "Cd", "Cd", "Cd", "Cd", "Cd", "Cd", "Cd", "Cd"], "cartesian_positions_angstrom": [[-2.194, 2.83, -20.323], [0.646, 3.41, -20.276], [-1.382, 5.756, -20.44], [-2.613, 10.97, -20.455], [-5.424, 10.371, -20.315], [-6.278, 7.477, -20.201], [-3.432, 8.068, -20.22], [-0.581, 8.63, -20.169], [1.443, 6.336, -20.392], [-4.244, 5.168, -20.328], [-0.186, 0.529, -20.117], [1.962, 4.539, -17.671], [-0.886, 3.838, -17.626], [-3.741, 3.164, -17.52], [-2.093, 9.02, -17.329], [-2.869, 6.149, -17.489], [-5.722, 5.589, -17.343], [-4.944, 8.537, -17.333], [-4.091, 11.443, -17.347], [1.152, 1.544, -17.056], [2.771, 7.335, -16.96], [-0.071, 6.644, -16.788], [-2.233, 3.137, -14.74], [-6.714, 9.452, -14.735], [-4.423, 5.003, -14.464], [0.007, 4.889, -14.334], [-2.187, 9.698, -14.286], [-4.521, 11.234, -14.336], [2.217, 7.872, -12.377], [-6.723, 7.836, -12.36], [-2.224, 7.792, -12.256], [-4.504, 6.37, -12.202], [-0.029, 0.019, -12.192], [0.03, 6.354, -12.153], [-2.234, 3.188, -10.116], [-6.694, 9.541, -10.109], [-2.245, 9.573, -10.058], [-4.481, 11.292, -9.999], [-4.472, 4.907, -10.002], [0.013, 4.893, -9.968], [-4.475, 6.39, -7.792], [-2.238, 7.848, -7.819], [-8.943, 6.393, -7.79], [-6.705, 7.852, -7.833], [0.006, 6.397, -7.783], [2.232, 7.866, -7.842], [-4.468, 4.912, -5.585], [-2.234, 9.564, -5.585], [-4.468, 11.288, -5.585], [2.234, 3.188, -5.585], [0.0, 4.912, -5.585], [-2.234, 3.188, -5.585], [-4.468, 6.376, -3.351], [-2.234, 7.841, -3.351], [-8.936, 6.376, -3.351], [-6.702, 7.841, -3.351], [0.0, 6.376, -3.351], [2.234, 7.841, -3.351], [-4.468, 4.912, -1.117], [-2.234, 9.564, -1.117], [-4.468, 11.288, -1.117], [2.234, 3.188, -1.117], [0.0, 4.912, -1.117], [-2.234, 3.188, -1.117], [-4.468, 6.376, 1.117], [-2.234, 7.841, 1.117], [-8.936, 6.376, 1.117], [-6.702, 7.841, 1.117], [0.0, 6.376, 1.117], [2.234, 7.841, 1.117], [-4.468, 4.912, 3.351], [-2.234, 9.564, 3.351], [-4.468, 11.288, 3.351], [2.234, 3.188, 3.351], [0.0, 4.912, 3.351], [-2.234, 3.188, 3.351], [-4.468, 6.376, 5.585], [-2.234, 7.841, 5.585], [-8.936, 6.376, 5.585], [-6.702, 7.841, 5.585], [0.0, 6.376, 5.585], [2.234, 7.841, 5.585], [-4.486, 4.882, 7.764], [-2.229, 9.508, 7.862], [-4.458, 11.23, 7.743], [2.233, 3.142, 7.866], [0.002, 4.874, 7.764], [-2.243, 3.177, 7.824], [-8.898, 6.319, 9.922], [-0.037, 6.356, 9.942], [-4.51, 6.363, 9.952], [2.254, 7.747, 9.996], [-2.275, 7.794, 10.105], [-6.72, 7.843, 10.146], [-4.516, 4.737, 12.03], [-2.162, 3.224, 12.068], [-4.461, 11.252, 12.121], [0.024, 4.985, 12.188], [-2.278, 9.384, 12.482], [2.215, 3.121, 12.498], [-0.18, 0.375, 14.509], [-6.275, 7.448, 14.812], [-3.431, 8.017, 14.878], [-4.252, 5.188, 14.946], [-1.386, 5.648, 15.007], [-0.579, 8.585, 15.015], [-2.2, 2.69, 15.042], [1.465, 6.216, 15.135], [0.625, 3.242, 15.217], [-5.448, 10.34, 15.364], [-2.592, 10.991, 15.414], [-2.945, 6.073, 17.864], [-3.769, 3.194, 17.845], [-7.812, 7.768, 17.804], [-0.095, 6.648, 17.887], [-4.962, 8.352, 17.81], [-0.916, 3.739, 17.935], [2.761, 7.208, 17.951], [-4.161, 11.277, 18.154], [-2.136, 8.963, 17.945], [1.925, 4.308, 18.144], [-5.764, 5.493, 18.226], [-0.176, 0.489, 20.825], [-5.459, 10.33, 20.985], [-6.269, 7.454, 20.79], [-2.219, 2.798, 20.866], [1.438, 6.282, 20.944], [0.614, 3.371, 20.889], [-4.226, 5.112, 21.0], [-0.58, 8.592, 20.79], [-1.39, 5.692, 20.89], [-2.62, 10.915, 21.078], [-3.43, 8.018, 20.824], [1.127, 1.496, 23.782], [-4.17, 11.348, 23.907], [-4.973, 8.451, 23.857], [-0.922, 3.814, 23.978], [2.751, 7.295, 23.728], [1.932, 4.385, 23.839], [-2.938, 6.14, 23.788], [-3.749, 3.224, 23.842], [-0.108, 6.726, 23.806], [-5.798, 5.568, 23.826], [-2.126, 9.031, 23.827]]}}, {"contact_face": "(10-10)", "contact_strains_percent": [1.9, -2.1], "area_angstrom2": 85.5, "formula": "Cd71Te39Zn18", "electron_barrier_eV": 0.63, "hole_barrier_eV": 0.85, "interface_energy_J_per_m2": 0.52, "k_mesh": [4, 2, 1], "largest_force_eV_per_angstrom": 0.057, "relaxation_settled": true, "thickest_mixed_layer_angstrom": 0.0, "contact_atoms": 50, "contact_atoms_over_3.6_angstrom_from_the_semiconductors": 30, "structure_from_the_learned_potential": {"lattice_angstrom": [[0.0, 6.376, 0.0], [-13.403, 0.0, 0.0], [-6.383, -1.927, 42.395]], "species": ["Cd", "Cd", "Cd", "Cd", "Cd", "Cd", "Cd", "Cd", "Cd", "Cd", "Cd", "Cd", "Cd", "Cd", "Cd", "Cd", "Cd", "Cd", "Te", "Te", "Te", "Te", "Te", "Te", "Zn", "Zn", "Zn", "Cd", "Cd", "Cd", "Te", "Te", "Te", "Zn", "Te", "Zn", "Te", "Zn", "Te", "Te", "Cd", "Te", "Cd", "Te", "Cd", "Zn", "Te", "Zn", "Te", "Zn", "Te", "Te", "Cd", "Te", "Cd", "Te", "Cd", "Zn", "Te", "Zn", "Te", "Zn", "Te", "Te", "Cd", "Te", "Cd", "Te", "Cd", "Zn", "Te", "Zn", "Te", "Zn", "Te", "Te", "Cd", "Te", "Cd", "Te", "Cd", "Zn", "Zn", "Zn", "Te", "Te", "Te", "Te", "Te", "Te", "Cd", "Cd", "Cd", "Cd", "Cd", "Cd", "Cd", "Cd", "Cd", "Cd", "Cd", "Cd", "Cd", "Cd", "Cd", "Cd", "Cd", "Cd", "Cd", "Cd", "Cd", "Cd", "Cd", "Cd", "Cd", "Cd", "Cd", "Cd", "Cd", "Cd", "Cd", "Cd", "Cd", "Cd", "Cd", "Cd", "Cd", "Cd"], "cartesian_positions_angstrom": [[-2.938, 2.879, -19.754], [-0.289, 4.453, -19.54], [-5.612, 1.403, -19.841], [-8.459, 0.883, -19.641], [-11.112, 5.905, -19.268], [-7.183, 4.713, -17.308], [-12.648, 2.566, -17.354], [-2.056, 4.454, -17.275], [-9.71, 2.927, -17.418], [-4.592, 2.782, -17.205], [-12.8, 6.03, -16.843], [-1.937, 1.243, -16.99], [-7.14, 1.368, -17.027], [-4.594, 6.17, -16.825], [-9.856, 0.073, -16.637], [-11.148, 2.95, -14.827], [-2.313, 3.04, -14.66], [-6.639, 3.06, -14.707], [-8.965, 4.832, -14.386], [-13.381, 4.749, -14.335], [-4.483, 4.868, -14.225], [-11.167, 1.451, -12.401], [-2.226, 1.444, -12.326], [-6.732, 1.476, -12.338], [-13.383, 6.362, -12.221], [-8.948, 6.368, -12.208], [-4.49, 0.052, -12.103], [-11.17, 3.166, -10.126], [-2.223, 3.188, -10.081], [-6.713, 3.188, -10.074], [-13.396, 4.906, -10.016], [-8.946, 4.904, -10.015], [-4.472, 4.901, -9.967], [-8.947, 0.009, -7.795], [-11.173, 1.482, -7.848], [-4.47, 0.02, -7.774], [-6.712, 1.469, -7.832], [-13.398, 0.01, -7.794], [-2.232, 1.471, -7.834], [-8.936, 4.912, -5.585], [-11.169, 3.188, -5.585], [-4.468, 4.912, -5.585], [-6.702, 3.188, -5.585], [-13.403, 4.912, -5.585], [-2.234, 3.188, -5.585], [-8.936, 0.0, -3.351], [-11.169, 1.464, -3.351], [-4.468, 0.0, -3.351], [-6.702, 1.464, -3.351], [-13.403, 0.0, -3.351], [-2.234, 1.464, -3.351], [-8.936, 4.912, -1.117], [-11.169, 3.188, -1.117], [-4.468, 4.912, -1.117], [-6.702, 3.188, -1.117], [-13.403, 4.912, -1.117], [-2.234, 3.188, -1.117], [-8.936, 0.0, 1.117], [-11.169, 1.464, 1.117], [-4.468, 0.0, 1.117], [-6.702, 1.464, 1.117], [-13.403, 0.0, 1.117], [-2.234, 1.464, 1.117], [-8.936, 4.912, 3.351], [-11.169, 3.188, 3.351], [-4.468, 4.912, 3.351], [-6.702, 3.188, 3.351], [-13.403, 4.912, 3.351], [-2.234, 3.188, 3.351], [-8.936, 0.0, 5.585], [-11.169, 1.464, 5.585], [-4.468, 0.0, 5.585], [-6.702, 1.464, 5.585], [-13.403, 0.0, 5.585], [-2.234, 1.464, 5.585], [-8.928, 4.883, 7.784], [-11.156, 3.154, 7.856], [-4.477, 4.879, 7.767], [-6.703, 3.14, 7.869], [-13.4, 4.876, 7.765], [-2.24, 3.163, 7.841], [-0.022, 0.027, 9.912], [-4.476, -0.024, 9.951], [-8.91, 6.333, 9.995], [-11.157, 1.416, 10.108], [-6.699, 1.423, 10.142], [-2.259, 1.459, 10.103], [-0.022, 4.851, 12.044], [-8.902, 4.727, 12.113], [-4.493, 4.792, 12.096], [-2.19, 3.052, 12.491], [-11.256, 3.032, 12.423], [-6.652, 2.92, 12.566], [-5.304, -0.052, 14.393], [0.033, 5.936, 14.744], [-2.56, 1.183, 14.64], [-10.805, 1.114, 14.719], [-8.231, 6.018, 14.603], [-0.026, 2.636, 14.993], [-8.099, 2.57, 15.091], [-5.114, 2.825, 15.136], [-10.834, 4.222, 15.12], [-2.608, 4.56, 15.275], [-6.549, 5.498, 16.966], [-3.984, 0.601, 17.22], [-9.148, 4.148, 17.492], [-1.033, 0.878, 17.393], [-11.7, 2.523, 17.646], [-11.774, 5.83, 17.426], [-9.102, 0.866, 17.48], [-0.953, 4.006, 17.629], [-3.958, 3.768, 17.741], [-6.586, 2.383, 17.764], [-10.748, 4.049, 20.136], [-7.838, 4.533, 20.049], [-13.372, 2.484, 20.131], [-2.585, 0.991, 19.876], [-5.253, 5.929, 19.715], [-13.444, 5.703, 19.962], [-10.757, 0.818, 20.045], [-2.597, 4.198, 20.319], [-5.158, 2.783, 20.369], [-7.828, 1.352, 20.198], [-11.861, 2.66, 22.703], [-9.329, 4.256, 22.796], [-1.536, 2.184, 22.567], [-4.135, 0.657, 22.344], [-6.716, 5.67, 22.525]]}, "structure_relaxed_in_r2scan": {"lattice_angstrom": [[0.0, 6.376, 0.0], [-13.403, 0.0, 0.0], [-6.406, -1.938, 42.211]], "species": ["Cd", "Cd", "Cd", "Cd", "Cd", "Cd", "Cd", "Cd", "Cd", "Cd", "Cd", "Cd", "Cd", "Cd", "Cd", "Cd", "Cd", "Cd", "Te", "Te", "Te", "Te", "Te", "Te", "Zn", "Zn", "Zn", "Cd", "Cd", "Cd", "Te", "Te", "Te", "Zn", "Te", "Zn", "Te", "Zn", "Te", "Te", "Cd", "Te", "Cd", "Te", "Cd", "Zn", "Te", "Zn", "Te", "Zn", "Te", "Te", "Cd", "Te", "Cd", "Te", "Cd", "Zn", "Te", "Zn", "Te", "Zn", "Te", "Te", "Cd", "Te", "Cd", "Te", "Cd", "Zn", "Te", "Zn", "Te", "Zn", "Te", "Te", "Cd", "Te", "Cd", "Te", "Cd", "Zn", "Zn", "Zn", "Te", "Te", "Te", "Te", "Te", "Te", "Cd", "Cd", "Cd", "Cd", "Cd", "Cd", "Cd", "Cd", "Cd", "Cd", "Cd", "Cd", "Cd", "Cd", "Cd", "Cd", "Cd", "Cd", "Cd", "Cd", "Cd", "Cd", "Cd", "Cd", "Cd", "Cd", "Cd", "Cd", "Cd", "Cd", "Cd", "Cd", "Cd", "Cd", "Cd", "Cd", "Cd", "Cd"], "cartesian_positions_angstrom": [[-2.827, 2.837, -19.704], [-0.252, 4.467, -19.517], [-5.566, 1.322, -19.754], [-8.45, 1.098, -19.643], [-11.133, 6.036, -19.376], [-7.093, 4.656, -17.325], [-12.616, 2.576, -17.314], [-2.03, 4.511, -17.27], [-9.624, 2.908, -17.353], [-4.562, 2.797, -17.178], [-12.722, 6.029, -16.891], [-1.889, 1.271, -17.054], [-7.09, 1.295, -17.004], [-4.516, 6.199, -16.797], [-9.758, -0.022, -16.774], [-11.164, 2.956, -14.812], [-2.353, 3.002, -14.709], [-6.749, 3.067, -14.716], [-9.036, 4.858, -14.362], [-13.425, 4.739, -14.376], [-4.523, 4.816, -14.229], [-11.212, 1.447, -12.385], [-2.255, 1.425, -12.352], [-6.762, 1.459, -12.351], [-13.416, 6.335, -12.242], [-8.994, 6.37, -12.184], [-4.516, 0.028, -12.124], [-11.197, 3.169, -10.136], [-2.243, 3.178, -10.124], [-6.729, 3.183, -10.107], [-13.42, 4.901, -10.016], [-8.965, 4.894, -9.997], [-4.487, 4.892, -9.969], [-8.95, 0.014, -7.795], [-11.181, 1.483, -7.848], [-4.475, 0.022, -7.782], [-6.714, 1.478, -7.838], [-13.41, 0.012, -7.8], [-2.24, 1.482, -7.845], [-8.936, 4.912, -5.585], [-11.169, 3.188, -5.585], [-4.468, 4.912, -5.585], [-6.702, 3.188, -5.585], [-13.403, 4.912, -5.585], [-2.234, 3.188, -5.585], [-8.936, 0.0, -3.351], [-11.169, 1.464, -3.351], [-4.468, 0.0, -3.351], [-6.702, 1.464, -3.351], [-13.403, 0.0, -3.351], [-2.234, 1.464, -3.351], [-8.936, 4.912, -1.117], [-11.169, 3.188, -1.117], [-4.468, 4.912, -1.117], [-6.702, 3.188, -1.117], [-13.403, 4.912, -1.117], [-2.234, 3.188, -1.117], [-8.936, 0.0, 1.117], [-11.169, 1.464, 1.117], [-4.468, 0.0, 1.117], [-6.702, 1.464, 1.117], [-13.403, 0.0, 1.117], [-2.234, 1.464, 1.117], [-8.936, 4.912, 3.351], [-11.169, 3.188, 3.351], [-4.468, 4.912, 3.351], [-6.702, 3.188, 3.351], [-13.403, 4.912, 3.351], [-2.234, 3.188, 3.351], [-8.936, 0.0, 5.585], [-11.169, 1.464, 5.585], [-4.468, 0.0, 5.585], [-6.702, 1.464, 5.585], [-13.403, 0.0, 5.585], [-2.234, 1.464, 5.585], [-8.931, 4.877, 7.788], [-11.159, 3.144, 7.876], [-4.475, 4.874, 7.777], [-6.706, 3.137, 7.885], [-13.403, 4.866, 7.757], [-2.242, 3.148, 7.87], [-0.02, -0.002, 9.922], [-4.486, -0.035, 9.974], [-8.905, 6.306, 10.017], [-11.152, 1.4, 10.119], [-6.704, 1.424, 10.152], [-2.257, 1.443, 10.13], [0.0, 4.807, 12.043], [-8.89, 4.716, 12.155], [-4.508, 4.795, 12.137], [-2.201, 3.039, 12.529], [-11.225, 2.985, 12.474], [-6.65, 2.916, 12.594], [-5.278, -0.156, 14.538], [0.003, 6.01, 14.703], [-2.6, 1.215, 14.716], [-10.806, 1.163, 14.801], [-8.274, 5.993, 14.692], [-0.045, 2.645, 15.007], [-8.119, 2.562, 15.106], [-5.168, 2.757, 15.167], [-10.895, 4.277, 15.142], [-2.578, 4.555, 15.268], [-6.619, 5.622, 17.121], [-3.986, 0.661, 17.284], [-9.196, 4.227, 17.466], [-1.048, 0.941, 17.394], [-11.714, 2.567, 17.608], [-11.805, 5.908, 17.382], [-9.178, 0.953, 17.471], [-0.895, 4.061, 17.56], [-3.993, 3.841, 17.673], [-6.654, 2.506, 17.749], [-10.745, 4.1, 20.04], [-7.759, 4.306, 19.999], [-13.372, 2.536, 20.096], [-2.556, 0.978, 19.885], [-5.156, 5.824, 19.744], [-13.406, 5.78, 19.869], [-10.743, 0.858, 20.012], [-2.537, 4.185, 20.163], [-5.078, 2.653, 20.234], [-7.734, 1.113, 20.065], [-11.762, 2.57, 22.585], [-9.3, 4.241, 22.638], [-1.608, 2.387, 22.483], [-4.154, 0.742, 22.308], [-6.707, 5.667, 22.407]]}}], "notes_on_the_results": {"notes": ["in cell 4 the thin contact has sheared, changed its structure or lost its order, as most atoms in its middle have left its crystal's sites, and the interface energy includes what that gained"]}, "run_times": ["structure search with the learned potential PET-MAD, 4 runs (128 to 194 atoms): 700 to 875 s each on 16 vCPUs (AMD EPYC).", "r²SCAN relaxation in our DFT code (194 atoms): 777 s on 60 vCPUs (AMD EPYC).", "r²SCAN single point in our DFT code (194 atoms): 1,067 s on 60 vCPUs (AMD EPYC).", "r²SCAN relaxation in our DFT code, 3 runs (128 to 144 atoms): 363 to 1,720 s each on 16 vCPUs (AMD EPYC, Intel Xeon).", "r²SCAN single point in our DFT code, 2 runs (144 atoms): 224 to 235 s each on 60 vCPUs (AMD EPYC).", "r²SCAN single point in our DFT code (128 atoms): 153 s on 16 vCPUs (Intel Xeon)."]}